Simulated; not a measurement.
{"material": "amorphous SiO₂/largely crystalline HfO₂ with an oxide layer of 75% Sc and 25% Sm", "family": "dipole layers between amorphous silica and largely crystalline hafnia", "design": {"dopant": "Sm", "codopant": "Sc", "share": 75}, "added_cations_1e14_per_cm2": {"Sc": 5.44, "Sm": 1.81}, "method": "Learned potentials made this structure. NEP89 quenched the two films, and PET-MAD relaxed them, and then, with every mass set to 25 u, melted the middle of the stack at 5000 K, held it at 3200 K for 4.5 ps, cooled it to 1400 K in 9 ps and then to 100 K, and relaxed it. r²SCAN in our DFT code at 500 eV (PAW, Γ point, dipole correction) then relaxed it for up to 12 steps, towards 0.12 eV/Å. Atoms tagged 0 stayed where the potentials put them, and those tagged 2 moved as one body. The undoped stacks' and crystalline oxides' values were calculated beforehand in our DFT code, with the same PAW files. A threshold shift is the vacuum step of a blank, which is the same stack with a layer of HfO₂, less this stack's. The learned potential is poor for open 4f shells, so it melted Y in place of Sm, and only the DFT relaxation tells the two apart. There Sm is trivalent, with its 4f electrons held in the core, so their levels are left out of the gap.", "check_against_measurements": "This method missed its check: for six elements, differences between mean shifts were 0.32 V off, where 0.25 was allowed and predicting no change gives 0.44. That supports a large change's direction, and not its size. The other quantities are unchecked. Measured with Sc alone, in other stacks: −0.05 V for a whole film of its oxide, with fixed charge taken out (Adachi et al., ECS Transactions 11(4), 157, 2007). No measured shift was compared for Sm.", "limits": "There is no silicon channel, gate metal or fixed charge, and the layer was put at the interface by hand. The potentials have no explicit long-range electrostatics. PET-MAD's energies favour large dipoles more than r²SCAN's do, so it probably exaggerates differences between layers. The slab's free faces can set its gap. The melt's height is fixed by an assumed volume for each oxide, which the added thickness mostly repeats.", "note": "This is one small glass. Its step scatters from glass to glass by 0.6 to 1.2 V, depending on the layer, so only the mean of many is a prediction. A state's shares are as our DFT code divides it among the atoms, and another division would give other shares.", "caution": "Some of these results are doubtful; see the notes after them.", "zero_of_the_shifts": "The blank only adds HfO₂ to HfO₂, which should shift nothing, yet its vacuum step lies 0.26 ± 0.05 V from that of the stack with no layer, for an unknown cause. So the zero of these shifts is unsure by about that much, and those from the blank were mostly more negative than the measured ones. This layer's mean shift is negative from the blank and positive from the stack with no layer, so the calculation doesn't show which way it moves a threshold.", "threshold_shift_of_all_cells_V": {"mean": -0.193, "standard_error": 0.064, "cells": 128, "mean_from_the_stack_with_no_layer": 0.072}, "r2SCAN": {"vacuum_step_hafnia_less_silica_eV": -0.679, "slab_gap_eV": 3.903, "highest_filled_state_shares": {"O": 0.95, "Si": 0.0, "Hf": 0.03, "Sc": 0.0, "Sm": 0.01}, "lowest_empty_state_shares": {"O": 0.53, "Si": 0.37, "Hf": 0.03, "Sc": 0.07, "Sm": 0.0}, "threshold_shift_V": -0.376, "largest_force_left_eV_per_angstrom": 0.076, "dopants": {"Sc": {"effective_coordination_number": 5.25, "oxygen_bond_angstrom": 2.108, "share_of_its_oxygens_on_Si": 0.31, "share_of_its_oxygens_on_Hf": 0.73}, "Sm": {"effective_coordination_number": 4.99, "oxygen_bond_angstrom": 2.311, "share_of_its_oxygens_on_Si": 0.44, "share_of_its_oxygens_on_Hf": 0.44}}, "Si_O_Si_bridges": 40, "oxygens_on_one_Si": 14, "O_O_bonds": 0}, "structure_from_the_learned_potentials": {"cell_angstrom": [10.5, 10.5, 29.0], "elements": "O Si O O O Si Si Si Si O O Si O O Si O O Si O O O Si O O O O O Si Si Si O O O O O Si O Si O Si O O O Si Si O O O Si Si O O Si O Si O O O O O O Si O O Si O O O O O O Si Hf O O Hf O Hf O Hf O O Hf O Hf O O O O O Hf Hf Hf O O Hf O O O Hf O Hf O Hf O O O O Hf Hf Hf Hf O Hf O O O Hf O O O O O Hf O Hf O O O O Hf O O O O Hf O O O O O Hf O O O O O Sc Sc O O Sm O Sc O Sc O O O Sc Sm O O Sc", "tags": "00010110100001111010110111100011010001011100000110011110100001100101011122221121112222111111222122112222111122111222211221212211111221112122221111111111111111111111", "positions_angstrom": [[9.705, 2.914, 5.325], [5.353, 4.503, 6.736], [2.316, 9.972, 5.85], [6.23, 3.656, 10.591], [0.91, 6.389, 7.665], [7.71, 8.139, 12.413], [5.339, 9.985, 15.615], [0.956, 6.766, 6.066], [1.579, 6.824, 11.503], [6.154, 0.969, 7.931], [7.594, 1.298, 5.763], [10.492, 2.656, 8.475], [0.578, 3.699, 7.38], [6.025, 9.073, 9.153], [5.404, 2.489, 11.365], [1.721, 7.41, 10.005], [0.177, 10.347, 10.63], [9.18, 1.547, 6.101], [3.824, 8.492, 13.099], [6.654, 5.392, 6.356], [0.365, 5.695, 11.438], [2.455, 9.358, 12.867], [1.204, 1.643, 8.853], [2.662, 0.12, 11.916], [4.425, 6.042, 14.37], [4.304, 3.165, 12.284], [8.451, 4.089, 14.19], [7.882, 5.614, 7.362], [3.874, 9.891, 6.386], [2.011, 6.292, 8.851], [8.856, 7.454, 13.348], [6.168, 6.338, 9.848], [5.508, 2.968, 6.219], [2.884, 6.054, 12.008], [10.183, 0.298, 5.752], [0.75, 9.684, 6.315], [4.953, 0.424, 5.683], [6.934, 7.758, 9.396], [9.308, 1.839, 7.7], [0.875, 4.301, 10.7], [7.518, 9.718, 12.78], [1.599, 3.377, 11.811], [0.666, 5.363, 5.243], [6.073, 1.426, 6.365], [3.725, 6.947, 6.548], [9.153, 5.271, 6.517], [5.13, 4.514, 8.357], [1.954, 4.834, 9.558], [9.174, 2.725, 14.572], [10.303, 4.247, 6.058], [4.221, 5.457, 6.091], [10.218, 3.476, 9.864], [0.743, 0.129, 9.25], [6.338, 7.315, 13.042], [6.306, 4.778, 9.442], [3.804, 10.355, 7.95], [8.407, 1.415, 14.026], [2.442, 7.147, 5.612], [4.506, 8.368, 6.311], [0.769, 9.697, 7.948], [0.193, 8.203, 5.849], [4.9, 7.526, 13.842], [6.452, 1.567, 12.195], [7.91, 7.113, 8.012], [4.909, 0.551, 8.9], [1.344, 8.106, 12.527], [7.689, 4.542, 8.583], [4.728, 1.433, 10.19], [3.37, 6.848, 8.145], [3.878, 0.217, 15.519], [7.836, 7.972, 10.803], [7.138, 0.672, 13.356], [0.877, 6.474, 23.318], [0.868, 2.472, 21.75], [0.877, 4.997, 21.935], [4.375, 1.22, 23.331], [1.041, 6.716, 17.928], [2.575, 7.98, 18.319], [2.626, 5.323, 23.751], [0.862, 0.108, 19.792], [6.107, 0.507, 14.602], [4.482, 4.552, 18.398], [6.124, 3.883, 22.224], [6.127, 0.072, 23.757], [0.873, 1.217, 23.33], [7.873, 10.25, 21.936], [2.638, 6.6, 19.868], [2.515, 1.35, 19.692], [0.781, 3.996, 17.971], [3.055, 3.989, 16.519], [9.382, 3.027, 18.277], [4.164, 0.169, 19.393], [7.875, 6.473, 23.321], [4.371, 7.721, 21.743], [0.875, 10.252, 21.929], [1.199, 3.562, 15.716], [2.624, 2.514, 23.705], [7.87, 2.473, 21.745], [5.973, 9.909, 17.07], [1.842, 10.034, 16.222], [6.127, 7.763, 23.698], [7.874, 1.222, 23.329], [4.376, 10.248, 21.942], [2.625, 3.881, 22.229], [3.41, 9.81, 17.814], [6.167, 4.248, 20.16], [2.679, 9.3, 20.115], [10.453, 9.131, 15.947], [6.124, 9.135, 22.226], [9.624, 9.138, 22.215], [7.934, 5.639, 19.854], [3.997, 2.228, 15.936], [0.242, 2.492, 14.11], [4.375, 6.468, 23.326], [2.618, 7.766, 23.696], [9.617, 2.517, 23.707], [7.87, 7.723, 21.736], [0.868, 5.478, 19.542], [2.455, 4.15, 20.119], [9.626, 5.328, 23.749], [4.374, 4.997, 21.936], [5.998, 9.835, 19.942], [9.625, 7.768, 23.686], [4.536, 5.876, 19.853], [4.371, 2.469, 21.746], [2.623, 9.134, 22.221], [7.839, 4.474, 18.165], [2.047, 1.692, 16.71], [9.609, 9.621, 20.183], [6.334, 6.805, 19.517], [6.152, 3.25, 18.276], [9.626, 0.073, 23.746], [6.125, 5.322, 23.749], [9.637, 4.17, 20.072], [2.366, 8.109, 16.124], [9.85, 7.992, 17.585], [2.62, 0.071, 23.75], [10.203, 1.389, 18.895], [7.874, 5.0, 21.933], [0.877, 7.722, 21.732], [6.122, 2.514, 23.7], [9.623, 3.885, 22.23], [4.544, 1.868, 18.123], [9.542, 6.663, 19.359], [6.449, 6.375, 16.467], [2.786, 2.71, 14.345], [9.452, 6.695, 16.08], [4.644, 5.493, 16.478], [2.686, 3.016, 18.544], [1.405, 5.196, 14.624], [9.59, 2.888, 16.209], [7.835, 6.033, 14.784], [5.618, 3.478, 16.276], [6.253, 7.977, 17.699], [5.336, 8.434, 15.137], [3.118, 4.56, 13.187], [8.101, 8.787, 18.108], [1.706, 10.073, 14.139], [0.911, 9.39, 18.171], [7.881, 10.379, 19.406], [0.558, 7.385, 14.71], [4.347, 7.066, 17.956], [7.58, 1.835, 18.592], [1.749, 1.66, 12.867]]}, "structure_after_r2SCAN": {"cell_angstrom": [10.5, 10.5, 29.0], "elements": "O Si O O O Si Si Si Si O O Si O O Si O O Si O O O Si O O O O O Si Si Si O O O O O Si O Si O Si O O O Si Si O O O Si Si O O Si O Si O O O O O O Si O O Si O O O O O O Si Hf O O Hf O Hf O Hf O O Hf O Hf O O O O O Hf Hf Hf O O Hf O O O Hf O Hf O Hf O O O O Hf Hf Hf Hf O Hf O O O Hf O O O O O Hf O Hf O O O O Hf O O O O Hf O O O O O Hf O O O O O Sc Sc O O Sm O Sc O Sc O O O Sc Sm O O Sc", "tags": "00010110100001111010110111100011010001011100000110011110100001100101011122221121112222111111222122112222111122111222211221212211111221112122221111111111111111111111", "positions_angstrom": [[9.705, 2.914, 5.325], [5.353, 4.503, 6.736], [2.316, 9.972, 5.85], [6.254, 3.634, 10.579], [0.91, 6.389, 7.665], [7.449, 7.92, 12.278], [5.055, 9.692, 15.402], [0.956, 6.766, 6.066], [1.486, 6.725, 11.433], [6.154, 0.969, 7.931], [7.594, 1.298, 5.763], [10.492, 2.656, 8.475], [0.578, 3.699, 7.38], [5.98, 9.082, 9.113], [5.406, 2.465, 11.335], [1.667, 7.395, 9.979], [0.051, 10.538, 10.622], [9.18, 1.547, 6.101], [3.607, 8.348, 12.925], [6.654, 5.392, 6.356], [0.265, 5.613, 11.375], [2.256, 9.22, 12.662], [1.204, 1.643, 8.853], [2.51, -0.109, 11.605], [4.239, 5.835, 14.161], [4.378, 3.152, 12.311], [8.127, 3.691, 13.847], [7.882, 5.614, 7.362], [3.874, 9.891, 6.386], [2.011, 6.292, 8.851], [8.54, 7.17, 13.2], [6.122, 6.337, 9.779], [5.508, 2.968, 6.219], [2.767, 5.93, 11.929], [10.183, 0.298, 5.752], [0.75, 9.684, 6.315], [4.953, 0.424, 5.683], [6.893, 7.753, 9.321], [9.308, 1.839, 7.7], [0.826, 4.254, 10.626], [7.129, 9.448, 12.726], [1.573, 3.261, 11.64], [0.666, 5.363, 5.243], [6.073, 1.426, 6.365], [3.725, 6.947, 6.548], [9.153, 5.271, 6.517], [5.13, 4.514, 8.357], [1.913, 4.818, 9.512], [8.914, 2.391, 14.285], [10.303, 4.247, 6.058], [4.221, 5.457, 6.091], [10.138, 3.46, 9.829], [0.724, 0.142, 9.251], [6.039, 7.06, 12.686], [6.306, 4.767, 9.438], [3.804, 10.355, 7.95], [8.208, 0.988, 13.961], [2.442, 7.147, 5.612], [4.506, 8.368, 6.311], [0.769, 9.697, 7.948], [0.193, 8.203, 5.849], [4.664, 7.306, 13.574], [6.383, 1.417, 12.09], [7.91, 7.113, 8.012], [4.909, 0.551, 8.9], [1.134, 7.982, 12.408], [7.689, 4.542, 8.583], [4.674, 1.48, 10.143], [3.37, 6.848, 8.145], [3.576, -0.162, 15.201], [7.799, 7.934, 10.698], [6.876, 0.429, 13.266], [0.585, 5.954, 22.922], [0.577, 1.952, 21.354], [0.585, 4.477, 21.538], [4.083, 0.7, 22.935], [0.713, 6.344, 17.548], [2.236, 7.605, 17.966], [2.335, 4.803, 23.355], [0.588, -0.273, 19.456], [5.78, 0.372, 14.485], [4.195, 4.161, 18.045], [5.833, 3.363, 21.828], [5.835, -0.448, 23.361], [0.582, 0.697, 22.934], [7.581, 9.73, 21.54], [2.282, 6.186, 19.502], [2.251, 0.928, 19.258], [0.525, 3.591, 17.616], [2.829, 3.592, 16.14], [9.082, 2.608, 17.935], [3.915, -0.234, 18.934], [7.584, 5.953, 22.925], [4.08, 7.201, 21.347], [0.583, 9.732, 21.533], [0.951, 3.134, 15.396], [2.332, 1.994, 23.309], [7.578, 1.953, 21.349], [5.579, 9.608, 16.902], [1.516, 9.701, 15.888], [5.836, 7.243, 23.302], [7.583, 0.702, 22.933], [4.084, 9.728, 21.546], [2.333, 3.361, 21.833], [3.066, 9.427, 17.428], [5.898, 3.752, 19.775], [2.405, 8.879, 19.732], [10.144, 8.771, 15.624], [5.833, 8.615, 21.83], [9.332, 8.618, 21.819], [7.614, 5.189, 19.491], [3.787, 1.879, 15.483], [-0.058, 2.227, 13.719], [4.084, 5.948, 22.93], [2.327, 7.246, 23.3], [9.326, 1.997, 23.311], [7.579, 7.203, 21.34], [0.562, 5.06, 19.153], [2.202, 3.732, 19.742], [9.334, 4.808, 23.352], [4.083, 4.477, 21.539], [5.717, 9.336, 19.562], [9.334, 7.248, 23.29], [4.164, 5.445, 19.536], [4.08, 1.949, 21.35], [2.332, 8.614, 21.825], [7.567, 4.07, 17.77], [1.767, 1.343, 16.332], [9.342, 9.142, 19.795], [6.0, 6.344, 19.242], [5.875, 2.869, 17.865], [9.335, -0.447, 23.35], [5.834, 4.802, 23.353], [9.342, 3.719, 19.696], [2.076, 7.787, 15.737], [9.518, 7.643, 17.295], [2.329, -0.449, 23.354], [9.836, 0.946, 18.589], [7.583, 4.48, 21.537], [0.586, 7.202, 21.336], [5.83, 1.994, 23.304], [9.332, 3.365, 21.834], [4.283, 1.488, 17.707], [9.229, 6.219, 19.006], [6.105, 6.05, 16.334], [2.51, 2.336, 13.967], [9.047, 6.324, 15.856], [4.322, 5.187, 16.215], [2.455, 2.619, 18.142], [1.221, 4.803, 14.358], [9.366, 2.552, 15.883], [7.381, 5.633, 14.546], [5.367, 3.168, 15.877], [5.916, 7.653, 17.548], [5.243, 8.188, 14.836], [2.911, 4.318, 13.042], [7.772, 8.441, 17.783], [1.442, 10.044, 13.819], [0.606, 9.031, 17.827], [7.627, 10.016, 19.092], [0.204, 6.933, 14.424], [4.011, 6.708, 17.685], [7.289, 1.444, 18.201], [1.39, 1.366, 12.493]]}, "notes_on_the_results": {"known_limit": "Where our DFT code holds a lanthanide's 4f shell in the core, it uses pslibrary's PAW files with an added f projector. That projector was set by agreement with VASP, so a repeat in VASP isn't wholly independent. "}, "run_times": ["melt and quench of 2 cells with the learned potential PET-MAD, 64 runs (164 atoms): 2,531 to 5,647 s each on 4 vCPUs (AMD EPYC, Intel Xeon).", "r²SCAN relaxation in our DFT code, 128 runs (164 atoms): 131 to 772 s each on 16 vCPUs (AMD EPYC, Intel Xeon).", "HSE06 single point in our DFT code, 4 runs (164 atoms): 539 to 1,003 s each on 16 vCPUs (AMD EPYC, Intel Xeon)."]}